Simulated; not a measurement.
{"property": "charge levels of a point defect", "host": "β-Si₃N₄", "formula": "Si3N4", "space_group": "P6_3/m", "defect": "Al on a site of Si", "symbol": "Al_Si", "method": "The defects' values and the gaps are calculated by DFT, and not measured. The main ones are the hybrid HSE06's, with PBE0's and r²SCAN's beside them where those were obtained. The program is the DFT code, a plane-wave PAW code, at 420 eV, with one mean-value k-point in each supercell. In every functional the cell is held at r²SCAN's lattice, and the host's sites and the distances between them are r²SCAN's. At each charge r²SCAN relaxed many starts in the small cell (sites, bonds made or broken, spins and random moves), and the best of those in the main cell. HSE06 then relaxed the best few at the charges that might be stable, with further starts where a carrier might settle on one atom. PBE0, whose gap is wider, relaxed HSE06's lowest states again. Charged cells have Kumagai and Oba's correction (Phys. Rev. B 89, 195205), by our own code, with the static permittivity. Band edges are the perfect crystal's in the same functional, a hybrid's from a coarse mesh plus r²SCAN's change to a fine one, and they aren't shifted to the measured gap. As a check of the size, r²SCAN's lowest structures were relaxed again in the large cell. There is no spin–orbit coupling, dispersion term or vibrational energy. Each run's spin is collinear and fixed. Open shells with no net spin were tried only on dangling bonds in a covalent crystal, or where some moments had turned over by themselves. Holes on separate anions were mostly tried only with parallel spins, so their net spin is undecided.", "known_error": "Against 60 measured levels of pairs, most of them in Si and none a deep one in an oxide, this method's HSE06 missed by 0.09 eV on average and by at most 0.42, so close levels or spins may be in the wrong order, and 14 of the 60 came out metastable or at or beyond a band's edge. Against 18 measured binding energies HSE06 missed by 0.21 eV on average and by at most 0.74, nearly always binding too strongly. Other functionals' values weren't checked against measurements. Levels in wide-gap oxides and nitrides are probably less sure, since they move with the share of exact exchange. The large cell moved about 95% of r²SCAN's levels and bindings by 0.09 eV or less, though it tends to move a layered host's further. Searching 61 defects again, with three times the random moves, found a lower state in HSE06 for 5 of them, by 0.2 to 0.5 eV, and at 7 of 183 stable charges.", "definitions": "Each charge has the lowest sites, shape and spin that were found for it, so a level may join states on unlike sites. Levels are thermodynamic. Stable charges, structures and unlabelled values are HSE06's. A level at or just beyond an edge is of a localised state, and may lie inside the real gap, above all where HSE06's is too narrow. Another functional's values are for the same charges, from its own valence band, and may lie outside its own gap. They're left out where no such state was obtained in it, or its lowest isn't counted. A state isn't counted if a carrier has over 30% of its weight spread on the far half of the atoms, so shallow, hydrogen-like levels are missing, and such a donor or acceptor shows as charged across the gap. Nor is one in which the host breaks down at an extreme charge, by joining its anions with more holes than the parts bring or by further atoms leaving their sites, though most that have a milder charge's shape do count, as do most pairs with v_O at +2. Such states weren't searched in full. A state's energy is its cell's less the perfect cell's, with its electrons exchanged at the valence band's top and no reservoir for its atoms. Its nearest atoms are in Å from its middle. An atom's moment is the spin in its share of the cell, which can be a neighbour's dangling bond's. A small v is a vacancy.", "notes_with_values_in_HSE06_unless_they_name_another_method": [], "band_gap_eV": {"HSE06": 5.78, "PBE0": 6.54, "r2SCAN": 4.99}, "stable_charges_in_HSE06": [0, -1], "charge_transition_levels": [{"transition": "(0/-1)", "above_valence_band_eV": {"HSE06": 0.59, "PBE0": 0.97, "r2SCAN": 0.18, "r2SCAN_in_the_large_cell": 0.17}, "below_conduction_band_in_HSE06_eV": 5.18}], "states": [{"method": "HSE06", "charge": 0, "stable_for_fermi_levels_eV": [0.0, 0.59], "net_spin_μB": 1, "structure": "One Al lies on a 4-fold site of Si, with 4 N at 1.81 to 1.91 Å. Its largest moments, in μB, are 0.67 on N.", "energy_eV": {"HSE06": 100.193}, "of_which_Kumagai_Oba_correction_eV": 0, "nearest_atoms": ["Al 0.00 0.00 0.00", "N -1.41 -1.14 0.00", "N 0.04 0.95 -1.54", "N 0.04 0.95 1.54", "N 1.51 -1.16 0.00"]}, {"method": "HSE06", "charge": -1, "stable_for_fermi_levels_eV": [0.59, 5.78], "net_spin_μB": 0, "structure": "One Al lies on a 4-fold site of Si, with 4 N at 1.83 Å.", "energy_eV": {"HSE06": 100.787}, "of_which_Kumagai_Oba_correction_eV": 0.223, "nearest_atoms": ["Al 0.00 0.00 0.00", "N 1.44 -1.12 0.00", "N -0.03 0.98 -1.55", "N -0.03 0.98 1.55", "N -1.48 -1.08 0.00"]}, {"method": "HSE06", "charge": -2, "stable_for_fermi_levels_eV": null, "net_spin_μB": 1, "structure": "One Al lies on a 4-fold site of Si, with 4 N at 1.82 to 1.83 Å. Its largest moments, in μB, are 0.24 on Si and 0.23 on Si.", "energy_eV": {"HSE06": 107.098}, "of_which_Kumagai_Oba_correction_eV": 0.819}, {"method": "HSE06", "charge": -3, "stable_for_fermi_levels_eV": null, "net_spin_μB": 0, "structure": "One Al lies on a 4-fold site of Si, with 4 N at 1.82 to 1.84 Å. Of the host's other atoms, these have drawn together: Si–Si from 3.05 to 2.52 Å, Si–Si from 2.91 to 2.42 Å and Si–Si from 3.05 to 2.53 Å.", "energy_eV": {"HSE06": 112.804}, "of_which_Kumagai_Oba_correction_eV": 1.81}], "search": {"charges_tried": [-3, -2, -1, 0, 1], "r2SCAN_relaxations_in_the_small_cell": 260, "r2SCAN_relaxations_in_the_main_cell": 13, "HSE06_relaxations": 14}, "host_crystal": {"lattice": "relaxed in r²SCAN", "primitive_cell_Å": ["0.0000 0.0000 -2.9056", "3.8027 -6.5865 0.0000", "-7.6055 0.0000 0.0000"], "atoms_Å": ["Si -4.0126 -3.9121 -2.1792", "Si 0.2099 -2.6744 -0.7264", "Si 1.3817 -5.4311 -0.7264", "Si -5.1844 -1.1554 -2.1792", "Si -2.2112 -1.5190 -2.1792", "Si -1.5916 -5.0676 -0.7264", "N -3.8027 -2.1955 -2.1792", "N 0.0000 -4.3910 -0.7264", "N -2.4278 -4.6168 -2.1792", "N -1.3750 -1.9697 -0.7264", "N -4.8211 -4.4109 -0.7264", "N 1.0184 -2.1756 -2.1792", "N 1.4094 -6.3806 -2.1792", "N -5.2121 -0.2059 -0.7264"], "static_permittivity_in_r2SCAN_xx_yy_zz": [7.7, 7.7, 7.7], "supercells": {"small": {"atoms": 84, "nearest_image_Å": 9.6}, "main": {"atoms": 168, "nearest_image_Å": 13.2, "matrix": [[0, 2, 1], [0, 1, -1], [-4, -1, 0]], "k_point": [0.105, -0.188, -0.292]}, "large": {"atoms": 336, "nearest_image_Å": 16.3}}}, "run_times": ["search of many r²SCAN relaxations, four at a time, in the small cell, 5 runs (84 atoms): 408 to 898 s each on 16 vCPUs (AMD EPYC).", "r²SCAN relaxation, in the main cell, 14 runs: 40 to 144 s each on 8 vCPUs (AMD EPYC).", "HSE06 band edges, in the primitive cell (14 atoms): 13 s on 32 vCPUs (AMD EPYC).", "r²SCAN band edges, in the primitive cell, 2 runs (14 atoms): 4 to 16 s each on 32 vCPUs (AMD EPYC).", "HSE06 relaxation, in the main cell, 15 runs: 5 to 19 s each on one H100.", "r²SCAN relaxation, in the large cell: 35 s on 32 vCPUs (AMD EPYC).", "r²SCAN relaxation, in the large cell, 4 runs: 5 to 8 s each on one H100.", "PBE0 relaxation, in the main cell, 5 runs: 5 to 9 s each on one H100.", "PBE0 band edges, in the primitive cell (14 atoms): 11 s on 32 vCPUs (AMD EPYC)."]}